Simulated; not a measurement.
{"formula": "Pd5Al3", "space_group": "Pbam", "property": "shifts of the vibrations at Γ with pressure", "method": {"name": "harmonic modes at Γ, from force constants by perturbation theory in r²SCAN, in cells with 2% less and more volume, with the shape and atoms relaxed", "program": "The DFT code, with our own scripts for the modes and their slopes", "known_error": "In our only test on a metal, Sb, the slope was nearly twice the measured one, while in 14 insulators without moments, half of 62 measured slopes, all under 10 cm⁻¹ per GPa, were met within 0.4."}, "notes": ["A Grüneisen parameter is −d ln ν/d ln V, and a slope is that times the frequency over the bulk modulus, both at zero pressure and 0 K.", "In our tests, two codes' Grüneisen parameters differed by up to 0.15 for lines above 170 cm⁻¹, and mostly by up to 0.4 for those from 90 to 150, and none under 90 was compared. For a line near 90 cm⁻¹ that pressure softens fast, they were −5.9 and −4.4.", "In our tests on 20 non-magnetic metals in r²SCAN, 1.5 times the k-points along each axis changed the highest line's Grüneisen parameter by 3% or less in 18, and by 10 and 14% in the other two.", "The k-points can move a metal's low modes far: in our tests a denser mesh raised one by half in one metal, and made a large imaginary one real in another."], "caution": "Some of these results are doubtful; see the notes after them.", "structure": {"cell": {"a": 5.376, "b": 10.511, "c": 4.045}, "sites": [["Pd", "2a", 0, 0, 0], ["Pd", "4g", 0.0959, 0.2673, 0], ["Pd", "4h", 0.1869, 0.6061, 0.5], ["Al", "2c", 0, 0.5, 0], ["Al", "4h", 0.1641, 0.8581, 0.5]], "relaxed_in": "r²SCAN", "starting_structure": "a calculated one from the Materials Project"}, "values": {"highest_mode_slope_cm-1_per_GPa": 3.2, "highest_mode_gruneisen_parameter": 1.67, "least_gruneisen_parameter_of_modes_from_50_cm-1": 1.6, "modes": [{"frequency_cm-1": 50, "symmetry": "B3u", "allowed_in": "infrared", "gruneisen_parameter": 2.1, "slope_cm-1_per_GPa": 0.6, "kinetic_energy_and_motion": "Pd 94%"}, {"frequency_cm-1": 54, "symmetry": "Ag", "allowed_in": "Raman", "gruneisen_parameter": 2.2, "slope_cm-1_per_GPa": 0.7, "kinetic_energy_and_motion": "Pd 95%"}, {"frequency_cm-1": 55, "symmetry": "B2u", "allowed_in": "infrared", "gruneisen_parameter": 1.6, "slope_cm-1_per_GPa": 0.5, "kinetic_energy_and_motion": "Pd 85%"}, {"frequency_cm-1": 80, "symmetry": "Au", "allowed_in": "neither Raman nor infrared", "gruneisen_parameter": 2.6, "slope_cm-1_per_GPa": 1.2, "kinetic_energy_and_motion": "Pd 91%"}, {"frequency_cm-1": 89, "symmetry": "B2g", "allowed_in": "Raman", "gruneisen_parameter": 2.0, "slope_cm-1_per_GPa": 1.1, "kinetic_energy_and_motion": "Pd 93%"}, {"frequency_cm-1": 105, "symmetry": "B3u", "allowed_in": "infrared", "gruneisen_parameter": 2.9, "slope_cm-1_per_GPa": 1.8, "kinetic_energy_and_motion": "Pd 95%"}, {"frequency_cm-1": 111, "symmetry": "B2u", "allowed_in": "infrared", "gruneisen_parameter": 2.7, "slope_cm-1_per_GPa": 1.7, "kinetic_energy_and_motion": "Pd 99%"}, {"frequency_cm-1": 113, "symmetry": "B3u", "allowed_in": "infrared", "gruneisen_parameter": 1.9, "slope_cm-1_per_GPa": 1.2, "kinetic_energy_and_motion": "Pd 93%"}, {"frequency_cm-1": 114, "symmetry": "Ag", "allowed_in": "Raman", "gruneisen_parameter": 2.2, "slope_cm-1_per_GPa": 1.5, "kinetic_energy_and_motion": "Pd 98%"}, {"frequency_cm-1": 115, "symmetry": "B3g", "allowed_in": "Raman", "gruneisen_parameter": 2.8, "slope_cm-1_per_GPa": 1.8, "kinetic_energy_and_motion": "Pd 97%"}, {"frequency_cm-1": 117, "symmetry": "Au", "allowed_in": "neither Raman nor infrared", "gruneisen_parameter": 2.8, "slope_cm-1_per_GPa": 1.9, "kinetic_energy_and_motion": "Pd 98%"}, {"frequency_cm-1": 124, "symmetry": "B1g", "allowed_in": "Raman", "gruneisen_parameter": 2.0, "slope_cm-1_per_GPa": 1.4, "kinetic_energy_and_motion": "Pd 93%"}, {"frequency_cm-1": 124, "symmetry": "B1u", "allowed_in": "infrared", "gruneisen_parameter": 3.0, "slope_cm-1_per_GPa": 2.1, "kinetic_energy_and_motion": "Pd 100%"}, {"frequency_cm-1": 126, "symmetry": "Ag", "allowed_in": "Raman", "gruneisen_parameter": 1.8, "slope_cm-1_per_GPa": 1.3, "kinetic_energy_and_motion": "Pd 85%, Al 15%"}, {"frequency_cm-1": 131, "symmetry": "B1g", "allowed_in": "Raman", "gruneisen_parameter": 2.1, "slope_cm-1_per_GPa": 1.6, "kinetic_energy_and_motion": "Pd 96%"}, {"frequency_cm-1": 133, "symmetry": "B3u", "allowed_in": "infrared", "gruneisen_parameter": 2.6, "slope_cm-1_per_GPa": 2.0, "kinetic_energy_and_motion": "Pd 98%"}, {"frequency_cm-1": 140, "symmetry": "B2u", "allowed_in": "infrared", "gruneisen_parameter": 2.0, "slope_cm-1_per_GPa": 1.6, "kinetic_energy_and_motion": "Pd 81%, Al 19%"}, {"frequency_cm-1": 153, "symmetry": "Au", "allowed_in": "neither Raman nor infrared", "gruneisen_parameter": 2.3, "slope_cm-1_per_GPa": 2.0, "kinetic_energy_and_motion": "Pd 91%"}, {"frequency_cm-1": 154, "symmetry": "B1g", "allowed_in": "Raman", "gruneisen_parameter": 2.6, "slope_cm-1_per_GPa": 2.3, "kinetic_energy_and_motion": "Pd 100%"}, {"frequency_cm-1": 155, "symmetry": "Ag", "allowed_in": "Raman", "gruneisen_parameter": 2.1, "slope_cm-1_per_GPa": 1.9, "kinetic_energy_and_motion": "Pd 86%"}, {"frequency_cm-1": 157, "symmetry": "B1u", "allowed_in": "infrared", "gruneisen_parameter": 2.0, "slope_cm-1_per_GPa": 1.8, "kinetic_energy_and_motion": "Pd 79%, Al 21%"}, {"frequency_cm-1": 157, "symmetry": "B3g", "allowed_in": "Raman", "gruneisen_parameter": 2.3, "slope_cm-1_per_GPa": 2.0, "kinetic_energy_and_motion": "Pd 100%"}, {"frequency_cm-1": 165, "symmetry": "B3u", "allowed_in": "infrared", "gruneisen_parameter": 2.2, "slope_cm-1_per_GPa": 2.1, "kinetic_energy_and_motion": "Pd 82%, Al 18%"}, {"frequency_cm-1": 167, "symmetry": "B2u", "allowed_in": "infrared", "gruneisen_parameter": 2.5, "slope_cm-1_per_GPa": 2.4, "kinetic_energy_and_motion": "Pd 92%"}, {"frequency_cm-1": 178, "symmetry": "B2g", "allowed_in": "Raman", "gruneisen_parameter": 2.18, "slope_cm-1_per_GPa": 2.2, "kinetic_energy_and_motion": "Pd 94%"}, {"frequency_cm-1": 202, "symmetry": "B2u", "allowed_in": "infrared", "gruneisen_parameter": 2.61, "slope_cm-1_per_GPa": 3.0, "kinetic_energy_and_motion": "Al 63%, Pd 37%"}, {"frequency_cm-1": 213, "symmetry": "B3u", "allowed_in": "infrared", "gruneisen_parameter": 2.56, "slope_cm-1_per_GPa": 3.1, "kinetic_energy_and_motion": "Al 82%, Pd 18%"}, {"frequency_cm-1": 216, "symmetry": "Ag", "allowed_in": "Raman", "gruneisen_parameter": 2.89, "slope_cm-1_per_GPa": 3.6, "kinetic_energy_and_motion": "Al 70%, Pd 30%"}, {"frequency_cm-1": 220, "symmetry": "B2u", "allowed_in": "infrared", "gruneisen_parameter": 2.54, "slope_cm-1_per_GPa": 3.2, "kinetic_energy_and_motion": "Pd 67%, Al 33%"}, {"frequency_cm-1": 220, "symmetry": "B1g", "allowed_in": "Raman", "gruneisen_parameter": 2.33, "slope_cm-1_per_GPa": 2.9, "kinetic_energy_and_motion": "Pd 72%, Al 28%"}, {"frequency_cm-1": 230, "symmetry": "B1g", "allowed_in": "Raman", "gruneisen_parameter": 2.57, "slope_cm-1_per_GPa": 3.4, "kinetic_energy_and_motion": "Al 71%, Pd 29%"}, {"frequency_cm-1": 250, "symmetry": "B3u", "allowed_in": "infrared", "gruneisen_parameter": 2.45, "slope_cm-1_per_GPa": 3.5, "kinetic_energy_and_motion": "Al 81%, Pd 19%"}, {"frequency_cm-1": 251, "symmetry": "B1u", "allowed_in": "infrared", "gruneisen_parameter": 2.42, "slope_cm-1_per_GPa": 3.5, "kinetic_energy_and_motion": "Al 80%, Pd 20%"}, {"frequency_cm-1": 251, "symmetry": "B2u", "allowed_in": "infrared", "gruneisen_parameter": 2.55, "slope_cm-1_per_GPa": 3.7, "kinetic_energy_and_motion": "Al 72%, Pd 28%"}, {"frequency_cm-1": 258, "symmetry": "B2g", "allowed_in": "Raman", "gruneisen_parameter": 2.29, "slope_cm-1_per_GPa": 3.4, "kinetic_energy_and_motion": "Al 87%"}, {"frequency_cm-1": 259, "symmetry": "Au", "allowed_in": "neither Raman nor infrared", "gruneisen_parameter": 2.14, "slope_cm-1_per_GPa": 3.2, "kinetic_energy_and_motion": "Al 93%"}, {"frequency_cm-1": 262, "symmetry": "B2u", "allowed_in": "infrared", "gruneisen_parameter": 2.16, "slope_cm-1_per_GPa": 3.2, "kinetic_energy_and_motion": "Al 86%"}, {"frequency_cm-1": 263, "symmetry": "B3u", "allowed_in": "infrared", "gruneisen_parameter": 2.23, "slope_cm-1_per_GPa": 3.4, "kinetic_energy_and_motion": "Al 96%"}, {"frequency_cm-1": 268, "symmetry": "B3g", "allowed_in": "Raman", "gruneisen_parameter": 2.0, "slope_cm-1_per_GPa": 3.1, "kinetic_energy_and_motion": "Al 97%"}, {"frequency_cm-1": 271, "symmetry": "Ag", "allowed_in": "Raman", "gruneisen_parameter": 2.15, "slope_cm-1_per_GPa": 3.4, "kinetic_energy_and_motion": "Al 92%"}, {"frequency_cm-1": 284, "symmetry": "B1g", "allowed_in": "Raman", "gruneisen_parameter": 2.01, "slope_cm-1_per_GPa": 3.3, "kinetic_energy_and_motion": "Al 90%"}, {"frequency_cm-1": 330, "symmetry": "Au", "allowed_in": "neither Raman nor infrared", "gruneisen_parameter": 1.87, "slope_cm-1_per_GPa": 3.5, "kinetic_energy_and_motion": "Al 87%"}, {"frequency_cm-1": 332, "symmetry": "B1u", "allowed_in": "infrared", "gruneisen_parameter": 1.88, "slope_cm-1_per_GPa": 3.6, "kinetic_energy_and_motion": "Al 85%, Pd 15%"}, {"frequency_cm-1": 337, "symmetry": "B2u", "allowed_in": "infrared", "gruneisen_parameter": 1.69, "slope_cm-1_per_GPa": 3.3, "kinetic_energy_and_motion": "Al 90%"}, {"frequency_cm-1": 339, "symmetry": "B3u", "allowed_in": "infrared", "gruneisen_parameter": 1.67, "slope_cm-1_per_GPa": 3.2, "kinetic_energy_and_motion": "Al 91%"}], "bulk_modulus_GPa": 174, "percent_change_of_axes_for_1_percent_of_volume": {"a": 0.35, "b": 0.34, "c": 0.31}}, "ground_state": {"method": "r²SCAN", "program": "dft", "energy_above_hull_meV_per_atom": 0, "magnetic_order": "none"}, "notes_on_the_results": {"notes": ["If it's really a metal, free electrons largely hide the infrared lines.", "A separate calculation of its harmonic spectrum, by frozen waves, found no imaginary mode at its own wavevectors.", "The remaining notes are on the crystal's structure and ground state.", "Learned potentials relaxed some other structures of this formula and put them higher, and DFT didn't calculate them, so one may still be lower."]}, "run_times": {"this_property": ["r²SCAN relaxation in a fixed cell, 6 runs (16 atoms, 378 k-points): from 15 s to 40 s (both of those: 3 steps) on 16 vCPUs, summing to 2.2 min.", "r²SCAN DFPT Γ-point phonons with their ground state, 3 runs (16 atoms, 378 k-points): 34 to 54 min each on 16 vCPUs, summing to 2.1 h.", "Together these used 34 vCPU-hours."]}}